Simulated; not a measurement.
{"formula": "RbSrVS4", "space_group": "P2_1/m", "property": "relaxed structure and formation energy", "method": {"name": "r²SCAN+rVV10", "program": "dft"}, "notes": ["A learned potential took the relaxation's first steps, and DFT finished it. No distortion of lower symmetry was looked for, except any that an order of spins or orbitals brings, so the crystal may be unstable against one.", "The hull is built from a list of measured and predicted phases of these elements, in the same method. Most of those were relaxed by a learned potential and then loosely by DFT, which in a few left the potential's cell as it was.", "In our tests the cohesive energies of 22 transition metals missed by 0.4 eV per atom on average, and a compound carries its elements' errors in proportion.", "A label such as S1 counts that element's sites, in the structure's order.", "Our list of phases has no other structure of this formula, so none was compared.", "The gap in r²SCAN+rVV10 is typically 20 to 30% too narrow, by our tests."], "structure": {"cell": {"a": 6.64, "b": 6.678, "c": 9.035, "beta": 108.5}, "sites": [["Rb", "2e", 0.2049, 0.25, 0.4258], ["Sr", "2e", 0.2699, 0.25, 0.9572], ["V", "2e", 0.6951, 0.25, 0.808], ["S", "2e", 0.8747, 0.25, 0.0518], ["S", "2e", 0.8971, 0.25, 0.6647], ["S", "4f", 0.5126, 0.0036, 0.2391]], "relaxed_in": "r²SCAN+rVV10", "before_relaxation": {"source": "a calculated one from the Alexandria database", "space_group": "P2_1/m", "cell": {"a": 6.837, "b": 6.791, "c": 9.171, "beta": 107.26}, "sites": [["Rb", "2e", 0.2195, 0.25, 0.4317], ["Sr", "2e", 0.2665, 0.25, 0.9537], ["V", "2e", 0.7059, 0.25, 0.8173], ["S", "2e", 0.8821, 0.25, 0.0547], ["S", "2e", 0.9022, 0.25, 0.6714], ["S", "4f", 0.4972, 0.0013, 0.2268]]}}, "values": {"formation_energy_eV_per_atom": -1.593, "energy_above_hull_meV_per_atom": 0, "cohesive_energy_eV_per_atom": 4.45, "band_gap_eV": 1.68, "gap_is_direct": false, "least_direct_gap_eV": 1.73, "density_g_per_cm3": 3.08, "volume_Å3_per_atom": 27.14, "magnetic_order": "none", "dimensions_of_bonding": 3, "is_polar": false, "nearest_neighbours_Å": {"V–S": 2.14, "Sr–S": 2.99, "Rb–S": 3.39}, "neighbours": {"Rb": "8 S at 3.39 to 3.46 Å", "Sr": "8 S at 2.99 to 3.47 Å [1 more S at 3.83 Å]", "V": "4 S (3 at 2.14 and 1 at 2.15 Å) [VS₄ tetrahedron, angles 105 to 112°]", "S1": "1 V at 2.15 Å, 3 Sr (1 at 3.01 and 2 at 3.47 Å) and 1 Rb at 3.39 Å", "S2": "1 V at 2.14 Å, 1 Sr at 2.99 Å and 3 Rb (1 at 3.41 and 2 at 3.45 Å)", "S3": "1 V at 2.14 Å, 2 Sr at 3.03 and 3.12 Å and 2 Rb at 3.45 and 3.46 Å"}, "shortest_distances_of_other_pairs_Å": {"Sr–V": 3.49, "Rb–V": 3.92}, "lowest_mixture_of_other_formulas": [{"formula": "Rb3VS4", "space_group": "Pnma", "share_of_atoms": 0.381, "formation_energy_eV_per_atom": -1.405, "structure_is_from": "the Materials Project"}, {"formula": "SrS", "space_group": "Fm-3m", "share_of_atoms": 0.286, "formation_energy_eV_per_atom": -2.489, "structure_is_from": "the Materials Project"}, {"formula": "VS4", "space_group": "C2/c", "share_of_atoms": 0.179, "formation_energy_eV_per_atom": -0.661, "structure_is_from": "the Materials Project"}, {"formula": "V5S8", "space_group": "C2/m", "share_of_atoms": 0.155, "formation_energy_eV_per_atom": -1.218, "structure_is_from": "the Materials Project"}], "energy_above_that_mixture_meV_per_atom": -40}, "notes_on_the_results": {"notes": ["Through its 8 S, Sr shares edges with 4 Sr and 4 V, and corners with 2 Sr. Through its 4 S, V shares edges with 4 Sr. That count leaves out Rb.", "The formation energy is relative to bcc Rb, fcc Sr (ferromagnetic in r²SCAN+rVV10, unlike the real metal; the moments lower that metal by about 8 meV per Sr atom), bcc V and orthorhombic S₈.", "No moments survive from a start with parallel spins.", "The band gap is indirect, from a point near k = (0.37, 0, 0.2) to Γ. The least direct gap lies at a point near k = (0.09, 0, −0.02). Here k is in the reciprocal axes of the conventional cell."], "on_the_method": {"known_error": "On compounds with a large volume per atom in our tests, it missed measured formation enthalpies by 0.06 eV per atom and volumes by 1.7% on average. Its competing phases and elements may have used any of our builds. Put on one zero, their energies agreed within 0.13 meV per atom in nine of ten, but about one magnetic run in fifty ended in another state."}}, "run_times": {"relaxation_and_ground_state": ["The learned potential PET-OMat, first guess at the structure, which DFT may not use (14 atoms): 10 s on 4 vCPUs (AMD EPYC).", "r²SCAN+rVV10 single point (14 atoms, 24 k-points, spin-polarised): 12 s on 4 vCPUs (AMD EPYC).", "r²SCAN+rVV10 single point (14 atoms, 96 k-points): 9 s on 16 vCPUs (Intel Xeon).", "r²SCAN+rVV10 relaxation (14 atoms, 24 k-points, 6 steps): 6 s on 16 vCPUs (AMD EPYC).", "r²SCAN+rVV10 single point with band energies, 3 runs (14 atoms, 24 k-points): from 4 s (bands at 20 k-points) to 25 s (bands at 85 k-points) on 16 vCPUs, summing to 39 s.", "Together these used 16 vCPU-minutes."]}}